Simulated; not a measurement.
{"formula": "C15H8ClN2O3Re", "space_group": "C2/m", "property": "relaxed structure and formation energy", "method": {"name": "r²SCAN+rVV10", "program": "dft", "known_error": "On molecular and organic crystals with hydrogen in our tests, none with a Hubbard U, it put 14 formation energies 0.1 eV per atom below their measured enthalpies, and made volumes 5% too small, on average. Its competing phases and elements may have used any of our builds. Put on one zero, their energies agreed within 0.13 meV per atom in nine of ten, but about one magnetic run in fifty ended in another state."}, "notes": ["The values with spin–orbit coupling rest on a further run, with no atom moved. All the others leave it out.", "The hull is built from a list of measured and predicted phases of these elements, in the same method. Most of those were relaxed by a learned potential and then loosely by DFT, which in a few left the potential's cell as it was.", "In our tests the cohesive energies of 22 transition metals missed by 0.4 eV per atom on average, and a compound carries its elements' errors in proportion.", "The formation energy leaves out zero-point energy, which matters with so much hydrogen.", "The cohesive energy is relative to free atoms, and not to free molecules.", "An organic compound can lie far above the hull and still keep, since its bonds change only over high barriers.", "The groups are judged by their atoms' distances, and leave out bonds to metals.", "A label such as H1 counts that element's sites, in the structure's order.", "The formation energy is relative to N₂ molecules, H₂ molecules, hcp Re, graphite, O₂ molecules and Cl₂ molecules.", "Our list of phases has no other structure of this formula, so none was compared.", "In a crystal of molecules, the gap in r²SCAN+rVV10 was typically 35 to 45% narrower than by G₀W₀ in our tests."], "values": {"formation_energy_eV_per_atom": -0.25, "energy_above_hull_meV_per_atom": 207, "cohesive_energy_eV_per_atom": 5.64, "band_gap_eV": 2.3, "gap_is_direct": false, "least_direct_gap_eV": 2.32, "density_g_per_cm3": 2.39, "volume_Å3_per_atom": 11.25, "magnetic_order": "none", "formation_energy_with_spin_orbit_eV_per_atom": -0.246, "band_gap_with_spin_orbit_eV": 2.23, "least_direct_gap_with_spin_orbit_eV": 2.23, "covalent_groups_of_non_metals_per_formula_unit": {"C12H8N2": 1, "CO": 3}, "dimensions_of_bonding": 0, "is_polar": false, "nearest_neighbours_Å": {"H–C": 1.08, "C–O": 1.16, "N–C": 1.33, "C–C": 1.36, "Re–C": 1.89, "Re–Cl": 2.49}, "neighbours": {"N": "2 C at 1.33 and 1.36 Å (119° apart) and 1 Re at 2.18 Å", "H1, H2, H3 and H4": "1 C at 1.08 Å", "Re": "3 C (1 at 1.89 and 2 at 1.91 Å), 2 N at 2.18 Å and 1 Cl at 2.49 Å [ReC₃N₂Cl octahedron, uneven bonds, angles 76 to 96°]", "C1 and C5": "1 O at 1.16 Å and 1 Re at 1.89 to 1.91 Å (O–C–Re 176 to 179°)", "C2, C4 and C6": "1 H at 1.08 Å and 2 C at 1.36 to 1.43 Å (C–C–C 119 to 121°)", "C3": "3 C (2 at 1.41 and 1 at 1.43 Å)", "C7": "1 N at 1.36 Å and 2 C at 1.41 and 1.42 Å", "C8": "1 H at 1.08 Å, 1 N at 1.33 Å and 1 C at 1.40 Å (N–C–C 122°)", "O1 and O2": "1 C at 1.16 Å", "Cl": "1 Re at 2.49 Å"}, "lowest_mixture_of_other_formulas": [{"formula": "C", "share_of_atoms": 0.479}, {"formula": "NH4Cl", "space_group": "P-43m", "share_of_atoms": 0.2, "formation_energy_eV_per_atom": -0.706, "structure_is_from": "the Materials Project"}, {"formula": "(NH4)2CO3·H2O", "space_group": "Pnma", "share_of_atoms": 0.142, "formation_energy_eV_per_atom": -0.855, "structure_is_from": "OQMD"}, {"formula": "NH4CH2O2N", "space_group": "Ibam", "share_of_atoms": 0.092, "formation_energy_eV_per_atom": -0.731, "structure_is_from": "the Materials Project"}, {"formula": "ReO2", "space_group": "Pbcn", "share_of_atoms": 0.075, "formation_energy_eV_per_atom": -1.69, "structure_is_from": "the Materials Project"}, {"formula": "Re2C", "space_group": "P6_3/mmc", "share_of_atoms": 0.013, "formation_energy_eV_per_atom": -0.104, "structure_is_from": "the Materials Project"}], "energy_above_that_mixture_meV_per_atom": 207}, "structure": {"cell": {"a": 15.316, "b": 11.669, "c": 7.852, "beta": 105.77}, "sites": [["N", "8j", 0.2264, 0.1145, 0.2041], ["H", "8j", 0.0111, 0.1053, 0.2997], ["H", "8j", 0.0502, 0.29, 0.8543], ["H", "8j", 0.1611, 0.3861, 0.1091], ["H", "8j", 0.2275, 0.2307, 0.6765], ["Re", "4i", 0.3207, 0, 0.3825], ["C", "4i", 0.4038, 0, 0.2427], ["C", "8j", 0.0377, 0.0583, 0.8023], ["C", "8j", 0.1005, 0.121, 0.9379], ["C", "8j", 0.0997, 0.2412, 0.9517], ["C", "8j", 0.1095, 0.3816, 0.476], ["C", "8j", 0.1607, 0.2941, 0.091], ["C", "8j", 0.1649, 0.0609, 0.0699], ["C", "8j", 0.2236, 0.2283, 0.2143], ["O", "4i", 0.4561, 0, 0.1596], ["O", "8j", 0.0692, 0.3054, 0.3981], ["Cl", "4i", 0.205, 0, 0.5527]], "relaxed_in": "r²SCAN+rVV10", "before_relaxation": {"source": "a measured one from the Crystallography Open Database", "space_group": "C2/m", "cell": {"a": 15.898, "b": 11.88, "c": 7.994, "beta": 107.18}, "sites": [["N", "8j", 0.225, 0.1127, 0.2058], ["H", "8j", 0.002, 0.0923, 0.2811], ["H", "8j", 0.0615, 0.2799, 0.8698], ["H", "8j", 0.1614, 0.3663, 0.1018], ["H", "8j", 0.2371, 0.2391, 0.6979], ["Re", "4i", 0.3171, 0, 0.3833], ["C", "4i", 0.3953, 0, 0.2416], ["C", "8j", 0.0392, 0.0547, 0.8084], ["C", "8j", 0.1002, 0.1194, 0.9408], ["C", "8j", 0.1015, 0.2369, 0.954], ["C", "8j", 0.1118, 0.385, 0.4748], ["C", "8j", 0.1614, 0.2884, 0.0904], ["C", "8j", 0.1632, 0.0601, 0.0723], ["C", "8j", 0.2219, 0.2241, 0.2113], ["O", "4i", 0.4436, 0, 0.1653], ["O", "8j", 0.0701, 0.3121, 0.3981], ["Cl", "4i", 0.2093, 0, 0.5519]]}}, "measured": ["Measured at an unlisted temperature: a = 15.898 Å, b = 11.880 Å, c = 7.994 Å and β = 107.18° (Chakraborty et al., Inorganic Chemistry, 2017; COD 4345249). The relaxed volume is 6.4% smaller. In the measured cell, the relaxed fractional coordinates put every atom within 0.25 Å of its measured place. One C atom's nearest O in the measured crystal lies at 1.11 Å, and in the relaxed one those two lie 1.16 Å apart. Either the calculation or the measurement may be at fault, since published coordinates are often much less sure than the cell."], "notes_on_the_results": {"notes": ["DFT reaches this structure both by itself and after a learned potential has taken the relaxation's first steps. No distortion of lower symmetry was looked for, except any that an order of spins or orbitals brings, so the crystal may be unstable against one.", "Its volume ends 6% smaller than in the measured structure from which it began. The calculation leaves out thermal and zero-point expansion.", "The strongest bonds, judged by their lengths, form separate ReC₁₅O₃N₂H₈Cl groups, and the shortest contact between those is H–O at 2.31 Å. Between atoms other than H it is O–O at 2.98 Å.", "No moments survive from a start with parallel spins.", "The band gap is indirect, from the zone-boundary point k = (1, 0, 0) to a point near k = (0, 0.27, 0). The least direct gap lies at the zone-boundary point k = (1, 0, 0). Here k is in the reciprocal axes of the conventional cell."]}, "run_times": {"relaxation_and_ground_state": ["The learned potential PET-MAD, first guess at the structure, which DFT may not use (60 atoms): 39 s on 4 vCPUs (AMD EPYC).", "r²SCAN+rVV10 single point, 3 runs (60 atoms, 12 k-points): from 8 s to 13 s (both of those: spin-polarised) on 16 vCPUs, summing to 31 s.", "r²SCAN+rVV10 relaxation, 4 runs (60 atoms): from 13 s (12 k-points, 2 steps) to 46 s (12 k-points, 12 steps) on 16 vCPUs (Intel Xeon), summing to 2.0 min.", "r²SCAN+rVV10 single point with band energies, 2 runs (60 atoms, 12 k-points): 33 s (bands at 24 k-points) and 34 s (bands at 58 k-points) on 16 vCPUs.", "r²SCAN+rVV10+SOC single point with band energies (60 atoms, 12 k-points, bands at 13 k-points): 35 s on 16 vCPUs (Intel Xeon).", "Together these used 70 vCPU-minutes."]}}